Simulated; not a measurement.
{"formula": "Si", "space_group": "Cm", "property": "refractive index and optical absorption", "method": {"name": "r²SCAN by independent particles, moved to HSE06's gap, without excitons, local fields, phonons or spin–orbit coupling", "program": "dft", "known_error": "In our tests on 54 crystals with direct gaps over 1.2 eV, it missed the refractive index measured below the gap by 3% on average, while Abbe numbers were about a quarter too high, and absorption near the edge was often only half the measured."}, "notes": ["The onsets share the error of HSE06's gap. In our tests on 150 semiconductors to which it gave 1 to 4 eV, HSE06 missed the measured gap by 0.3 eV on average, and was up to about 1 eV too narrow in ionic ones.", "Coordinates of k are in the reciprocal axes of the conventional cell.", "The remaining notes are on the crystal's structure and ground state.", "The gap in r²SCAN is typically 20 to 30% too narrow, by our tests."], "caution": "Some of these results are doubtful; see the notes after them.", "values": {"refractive_index_at_long_wavelengths": 3.32, "electronic_permittivity": 11.0, "refractive_index_at_589_nm": 3.82, "refractive_index_at_589_nm_by_polarisation": {"at 15° from c": 3.73, "at 11° from a": 3.85, "along b": 3.87}, "birefringence_at_long_wavelengths": 0.074, "birefringence_at_589_nm": 0.136, "abbe_number": null, "onset_of_direct_absorption_at_1_per_μm_eV": 2.46, "onset_above_band_gap_eV": 0.68, "onset_of_direct_absorption_at_10_per_μm_eV": 2.73, "direct_absorption_at_589_nm_per_μm": 0.058, "efficiency_of_an_ideal_solar_cell_0.5_μm_thick_by_direct_absorption_percent": 10.6}, "measured": ["Measured on Si (cubic, Fd-3m): electronic permittivity 11.7.", "Measured on Si (Fd-3m): electronic permittivity 11.8 (298 K).", "Measured on Si (Fd-3m): electronic permittivity 11.6 (single crystal, n squared in transparent region below 1.1 eV).", "Measured on Si (Fd-3m): refractive index 3.4 (infrared).", "Measured on Si (Fd-3m): refractive index 3.42 (mid-infrared).", "Measured on Si (Fd-3m): refractive index 3.42 (infrared).", "Measured on Si (Fd-3m): refractive index 3.5 (at 1300 nm).", "Measured on Si (Fd-3m): refractive index 3.44 (bulk)."], "structure": {"cell": {"a": 8.826, "b": 11.481, "c": 7.56, "beta": 116.57}, "sites": [["Si", "2a", 0, 0, 0], ["Si", "2a", 0.0192, 0, 0.4763], ["Si", "2a", 0.162, 0, 0.8235], ["Si", "2a", 0.2074, 0, 0.3316], ["Si", "4b", 0.0361, 0.3962, 0.7708], ["Si", "4b", 0.0605, 0.3997, 0.2595], ["Si", "4b", 0.3152, 0.3439, 0.9853], ["Si", "4b", 0.3316, 0.3435, 0.3134], ["Si", "4b", 0.3723, 0.1502, 0.9343], ["Si", "4b", 0.4117, 0.154, 0.4353]], "relaxed_in": "r²SCAN", "starting_structure": "a calculated one from the Open Quantum Materials Database"}, "ground_state": {"method": "r²SCAN", "program": "dft", "energy_above_hull_meV_per_atom": 87, "magnetic_order": "none"}, "notes_on_the_results": {"notes": ["Every transition is moved up by 0.39 eV, which makes the least direct gap 1.78 eV, as in HSE06. That is also its band gap.", "The transition across r²SCAN's least direct gap, at the zone-boundary point k = (0, 1, 0), is forbidden or nearly so: its Kane energy 2|p|²/m is under 0.01 eV. The first transition at that point whose mean Kane energy is 1 eV or more lies 1.57 eV higher.", "Direct absorption that is under 1 per μm, but can still matter in a thick piece, begins at the least direct gap of 1.78 eV.", "Some polarisation reaches 1 per μm at 2.38 eV, and at 2.48 eV all of them do, a spread of 0.09 eV. The first polarisation lies at 13° from c and the last along b, 90° apart.", "Up to 9 eV, the mean ε₂, smoothed by 0.1 eV, has a peak of 30 at 4.3 eV.", "Light of 589 nm lies above the direct gap, so the index there is the real part of a complex one, which we haven't tested and which can change fast with the wavelength. The mean index rises by 0.6121 from 656 to 486 nm, for an Abbe number of 4.6, which doesn't count, since the crystal absorbs at or near those wavelengths.", "Sunlight (AM1.5G) offers 20.0 mA/cm² above the band gap of 1.78 eV, of which a film 500 nm thick on a mirror, with no reflection at its front, absorbs 7.9. With only the radiative loss of a perfect absorber with that gap, a film's efficiency would be 10.6%.", "The remaining notes are on the crystal's structure and ground state.", "Another structure of this formula, a measured one (COD 4104917) in space group Fd-3m, lies 87 meV per atom below the crystal."]}, "run_times": {"this_property": ["HSE06 single point with band energies (16 atoms, 45 k-points, bands at 8 k-points): 24 s on 16 vCPUs (AMD EPYC).", "r²SCAN single point with independent-particle optics (16 atoms, 48 k-points, 24-point k-mesh for the optics, 97 bands, k·p interpolation between the k-points): 62 s on 4 vCPUs (AMD EPYC).", "r²SCAN single point with independent-particle optics (16 atoms, 48 k-points, 1 k-point for the optics, 24 empty bands): 23 s on 4 vCPUs (AMD EPYC).", "Together these used 12 vCPU-minutes."]}}